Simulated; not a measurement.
{"formula": "Mg3ZnO4", "space_group": "Pm-3m", "property": "point defect", "of": {"defect": "O vacancy", "site": ["O", "3d", 0.5, 0, 0]}, "method": {"name": "r²SCAN supercell at one k-point, searched from several starting structures in PBEsol, corrected for its size, and set against HSE06's band edges", "program": "VASP 6.6.1, with our DFT code for the band edges and the permittivity, and pydefect 0.10.1 for the correction", "known_error": "Seven anion vacancies' levels were 0.6 eV from measured ones on average; formation energies were 0.5 eV off for Schottky and Frenkel pairs, nearly all in halides, and a like calculation of neutral oxygen vacancies was 0.8 eV off."}, "notes": ["Charges from +2 to 0 were calculated, in a supercell of 96 atoms whose images lie 10.3 Å apart. There, at one mean-value k-point, away from Γ, VASP relaxed seven defect structures with PBEsol, and then, with r²SCAN, the best at each charge that the defect held. A relaxation stops, often at its first step in the second functional, once it is predicted to gain under 4 meV more in the first or 8 meV in the second, and that gain is counted. One that runs out of steps may have up to 50 meV left. The size correction (after Kumagai and Oba) uses a static permittivity of 12.3. Of two sites it is on the one that is lowest at a charge of +2, by 1.07 eV in PBEsol. Its other charges were started only there, and on another site its levels may differ.", "The remaining notes are on the crystal's structure and ground state.", "The gap in r²SCAN is typically 20 to 30% too narrow, by our tests."], "caution": "Some of these results are doubtful; see the notes after them.", "structure": {"cell": {"a": 4.223}, "sites": [["Mg", "3c", 0, 0.5, 0.5], ["Zn", "1a", 0, 0, 0], ["O", "1b", 0.5, 0.5, 0.5], ["O", "3d", 0.5, 0, 0]], "relaxed_in": "r²SCAN", "starting_structure": "a calculated one from the Materials Project"}, "values": {"host_band_gap_eV": 4.2, "stable_charges": [2, 1, 0], "further_charges_may_be_stable": true, "transition_levels": [{"charges": "+2/+1", "above_valence_band_eV": 1.96, "below_conduction_band_eV": 2.25}, {"charges": "+1/0", "above_valence_band_eV": 2.52, "below_conduction_band_eV": 1.69}], "formation_energy_with_fermi_level_at_valence_band_top_eV": {"+2": -1.67, "+1": 0.29, "0": 2.81}, "formation_energy_with_fermi_level_in_mid_gap_eV": 2.39, "growth_for_these_energies": {"favours_the_defect": "most", "chemical_potentials_from_elements_at_0_K_eV": {"O": -3.27}, "in_equilibrium_with": ["the phases into which the crystal would decompose, in its place", "elemental Zn", "solid ZnO from the Materials Project"]}, "opposite_growth": {"chemical_potentials_from_elements_at_0_K_eV": {"O": -1.1}, "in_equilibrium_with": ["the phases into which the crystal would decompose, in its place", "O₂ gas at 1000 K and 1 bar"], "adds_to_formation_energy_eV": 2.17}, "unpaired_electrons": {"+2": 0, "+1": 1, "0": 0}, "capture_of_a_carrier": {"charge_before": 2, "captures": "electron", "zero_phonon_line_eV": 2.25, "relaxation_energy_eV": 1.07, "mean_phonon_energy_meV": 59, "huang_rhys_factor": 18.2, "classical_barrier_to_nonradiative_capture_eV": 0.32, "emission_peak_if_radiative_eV": 1.17, "emission_width_at_300_K_eV": 0.66}}, "ground_state": {"method": "r²SCAN", "program": "our DFT code", "energy_above_hull_meV_per_atom": 22, "magnetic_order": "none"}, "notes_on_the_results": {"notes": ["Aligned by the mean electrostatic potential, HSE06's valence-band top lies 0.97 eV below r²SCAN's, and its conduction-band bottom 0.21 eV above r²SCAN's, whose gap is 3.02 eV with the supercell's settings. Unless it is said below, a deep level stays put while those edges move, so its depth changes by that edge's shift.", "At a charge of +2, its 4 nearest Mg (at first 2.11 Å away) move about 0.2 Å outwards, and its 2 nearest Zn (at first 2.11 Å away) move about 0.15 Å outwards. At a charge of +1, with one unpaired electron, its 4 nearest Mg (at first 2.11 Å away) move about 0.1 Å outwards, and its 2 nearest Zn (at first 2.11 Å away) move by under 0.05 Å on average. At a charge of 0, its 4 nearest Mg (at first 2.11 Å away) move about 0.1 Å outwards, and its 2 nearest Zn (at first 2.11 Å away) move about 0.3 Å inwards.", "These energies put the crystal 22 meV per atom above its competing phases of other formulas, which is within the functional's error, so it is taken as level with them, which narrows the chemical potentials' range or fixes them.", "At a charge of +2 the defect can capture an electron from the conduction-band bottom, which frees 2.25 eV. The atoms then move, by 1.9 amu^½ Å in mass-weighted distance, and give 1.07 eV to phonons, so the emission peaks at 1.17 eV. Of that relaxation, 0.41 eV is the correction for the cell's size, mostly for the ions' polarisation beyond it. The motion and its forces are only those within the cell. By the forces that set off that motion, the phonons' mean energy is 59 meV, and so the Huang–Rhys factor is 18. That makes the band 0.59 eV wide at half its height in the cold, and 0.66 eV at 300 K. The two states' parabolas cross 0.32 eV up, which is the classical barrier to capture without light. Any error in HSE06's gap passes into these energies. Stiff modes rule the phonons' mean energy, so the Huang–Rhys factor is a lower bound. In our tests in GaN, this method's emission peaks were 0.15 to 0.9 eV too low.", "No run was made at a negative charge, since the search stops where PBEsol shows no level of the defect's own for more electrons, so such a state isn't ruled out.", "O₂ is taken as no richer than at 1000 K and 1 bar, and all else is at 0 K. With the Fermi level less than 0.83 eV above the valence-band top its energy is below zero, so it would form until it had pushed the Fermi level back.", "HSE06 often makes so wide a gap too narrow, by a few tenths of an eV or, in the widest, by over 2 eV, so levels may lie further from one edge or both than is given, and one just inside the true gap may be missed. The edges' error also passes into the formation energies of charged states, and of those with a shallow or localised carrier."]}, "run_times": {"this_property": ["Our DFT code, r²SCAN single point (8 atoms, 128 k-points): 4 s on 4 vCPUs (AMD EPYC).", "Our DFT code, HSE06 single point with band energies (8 atoms, 5×5×5 k-mesh, bands at 1 k-point): 11 s on 16 vCPUs (AMD EPYC).", "Our DFT code, r²SCAN single point with band energies (8 atoms, 256 k-points, bands at 4 k-points): 3 s on 4 vCPUs (Intel Xeon 6975P-C).", "Our DFT code, r²SCAN DFPT Γ-point phonons, permittivity and Born charges with their ground state (8 atoms, 128 k-points, further k-points of its own for the field's response): 25 s on 4 vCPUs (Intel Xeon 6975P-C).", "pydefect, finite-size charge corrections, 9 runs: 2 to 3 s each on 4 vCPUs, summing to 20 s.", "Its runs, timed or not, include those on the perfect crystal, and any on an element, but not those behind its hull of competing phases."]}}